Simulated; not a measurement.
{"formula": "NbWMo2", "space_group": "P4/mmm", "property": "orbital make-up of the electronic states", "method": {"name": "r²SCAN, with Löwdin's projections of the states", "program": "our DFT code", "known_error": "In our tests on 61 crystals, our DFT code and VASP agreed within 0.05 eV on a centre and 1 point on a share nine times in ten, but another choice of orbitals often changes a share by 10 to 60% of itself, and typically moves a centre by 0.1 eV, or by 0.3 for an early metal's d and 0.7 for a metal's p."}, "notes": ["Our DFT code projects the states on free atoms' orbitals, made orthogonal by Löwdin's method, and our own script averages over energy, so counts and shares are approximate.", "A shell's centre is the mean energy of the middle 80% of its filled states, over all its element's atoms, and its marks are the means around their 10% and 90% points. Its count includes its share of the bonds, so a formally empty shell has one too.", "Energies are from the Fermi level, and states are counted down to −17 eV. A shell may have gaps between its marks, so its centre is a mean and needn't be a level. Weight in a distant band can pull a mark far out, and the centre too.", "Densities of states are of both spins, and are converged to about 5%, except beside narrow peaks and in dips. Those at the Fermi level are averaged over about 0.1 eV, so beside a steep edge they take in its tail.", "The rest of the states lies in shells that aren't named, such as most elements' outer s, or in no orbital, as between the atoms. Most metals' empty p shells aren't projected on, so their neighbours' counts and shares take in part of that weight.", "These states are calculated without spin–orbit coupling, which would split W 5d."], "structure": {"cell": {"a": 4.509, "c": 3.186}, "sites": [["Nb", "1a", 0, 0, 0], ["W", "1c", 0.5, 0.5, 0], ["Mo", "2e", 0, 0.5, 0.5]], "relaxed_in": "r²SCAN", "starting_structure": "a calculated one from the Open Quantum Materials Database"}, "values": {"filled_shells": {"Nb 4d": {"electrons_per_atom": 4.2, "centre_eV": -2.49, "lower_mark_eV": -4.4, "upper_mark_eV": -0.9}, "W 5d": {"electrons_per_atom": 4.8, "centre_eV": -2.69, "lower_mark_eV": -4.4, "upper_mark_eV": -1.0}, "Mo 4d": {"electrons_per_atom": 5.2, "centre_eV": -2.51, "lower_mark_eV": -4.4, "upper_mark_eV": -0.9}}, "states_at_the_fermi_level_per_eV_per_atom": 0.42, "mean_states_per_eV_per_atom_in_ranges_from_the_fermi_level": {"−1.5 to 0 eV": 0.96, "−0.3 to 0 eV": 0.42, "0 to 0.3 eV": 0.5, "0 to 1.5 eV": 0.6}, "shares_at_the_fermi_level_percent": {"Mo 4d": 51, "W 5d": 15, "Nb 4d": 15, "the rest": 18}, "states_at_the_fermi_level_per_eV_per_atom_of_its_element": {"Nb 4d": 0.25, "W 5d": 0.26, "Mo 4d": 0.43}}, "ground_state": {"method": "r²SCAN", "program": "our DFT code", "energy_above_hull_meV_per_atom": 9, "magnetic_order": "none"}, "notes_on_the_results": {"notes": ["Within 1.5 eV of the Fermi level the density of states, per eV and atom and averaged over about 0.1 eV, is highest (1.67) at −1.45 eV. Within 1.5 eV of the Fermi level it is lowest (0.35) at +0.60 eV.", "The remaining notes are on the crystal's structure and ground state.", "The crystal lies 9 meV per atom above another structure of this formula, one from OQMD in space group Fm-3m."]}, "run_times": {"this_property": ["Our DFT code, r²SCAN single point with density of states (4 atoms, 704 k-points, 4,725-point k-mesh for the density of states): 28 s on 4 vCPUs (Intel Xeon)."]}}